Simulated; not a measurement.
{"formula": "CuAu2F6", "space_group": "C2/c", "property": "magnetic ordering temperature, exchange couplings and magnons", "method": {"name": "r²SCAN fit to collinear orders' energies, with a classical Monte Carlo", "program": "The DFT code and UppASD 6.0.2", "known_error": "Our tests had too few crystals with such spins to give its error."}, "notes": ["These values belong to the calculated collinear order, which may well not be the real one, and another order would have others.", "The couplings are from the energies of collinear orders, with the relaxed crystal held. 12 runs were made, in cells of up to 36 atoms. The k-meshes have 18 to 36 points.", "The Curie–Weiss temperature is much rougher than an ordering temperature, and can have the wrong sign where couplings compete.", "With the same couplings, quantum spins S would have mean-field and Curie–Weiss temperatures (S + 1)/S times as large as these classical ones.", "The values leave out spin–orbit coupling.", "The remaining notes are on the crystal's structure and ground state.", "r²SCAN can choose the wrong magnetic order, or give one to a crystal that really has none."], "caution": "Some of these results are doubtful; see the notes after them.", "structure": {"cell": {"a": 9.628, "b": 10.888, "c": 5.513, "beta": 114.1}, "sites": [["Cu", "4e", 0, 0.071, 0.25], ["Au", "8f", 0.1371, 0.3906, 0.2782], ["F", "8f", 0.1144, 0.0705, 0.6222], ["F", "8f", 0.1356, 0.2118, 0.2289], ["F", "8f", 0.1469, 0.4335, 0.8212]], "relaxed_in": "r²SCAN", "starting_structure": "a calculated one from the Alexandria database"}, "values": {"neel_temperature_K": null}, "ground_state": {"method": "r²SCAN", "program": "dft", "energy_above_hull_meV_per_atom": 76, "magnetic_order": "antiferromagnetic"}, "notes_on_the_results": {"notes": ["This fit gave KCuF₃ five times its measured temperature, so with spins on Cu none of the figures below is given as a value.", "They are fitted to E = −Σ J e·e over pairs of unit vectors, so a positive J favours parallel spins. There are 4 couplings, out to 7.3 Å, which take in those of longer bonds. Of the couplings, 1 is too small to tell from none, and taken as none. The fit misses the energies by 0.06 meV per spin, where those energies span 3.3 meV per spin. So large a misfit could hide weak couplings that matter, so the results are rough. The spins are Cu 1.0 μB, by the orders' net moments.", "The chief couplings in meV, each with the first atom's number of such neighbours and how their spins lie: Cu–Cu −1.53 (2 at 3.16 Å, opposed), +0.10 (2 at 5.93 Å, opposed), +0.03 (4 at 7.27 Å, parallel).", "All of one atom's couplings add up to: Cu +3.00 meV. In such a sum each counts as positive where it favours this order. In the model, parallel spins lie 2.9 meV per spin above this order, with the structure held.", "Cooled in UppASD, the model ends in another collinear order, 0.06 meV per spin below this order. That gain is 4.1% of the cooled state's energy. In that state the Cu–Cu pairs at 5.93 Å that are opposed in this order have a mean cosine of +1.00, and the Cu–Cu pairs at 7.27 Å that are parallel in this order have a mean cosine of −1.00. The gain is under twice what the fit misses its own energies by, so it doesn't show which state is really lower.", "In a classical Monte Carlo (UppASD) the cooled state orders at 2.3 K, against 12 K in mean field. That state isn't the collinear order that was calculated. In two directions or three the order has next to no stiffness against a slow twist, since its couplings are weak there, or cancel. The Monte Carlo's figure then rests on what little holds the order together, and on the shape of the sample that was simulated, so it isn't given as a value. Whether and where the real crystal orders would also depend on quantum fluctuations and on the anisotropy, which is left out. The Curie–Weiss temperature is −11 K for these classical spins.", "The remaining notes are on the crystal's structure and ground state.", "Without a U, the gap in r²SCAN of a compound with moments on an open d shell can be several times too narrow."]}, "run_times": {"this_property": ["r²SCAN single point, 2 runs (18 atoms, 36 k-points, spin-polarised): 25 to 27 s each on 4 vCPUs (AMD EPYC).", "r²SCAN single point, 10 runs (36 atoms, spin-polarised): from 12 s (20 k-points) to 33 s (24 k-points) on 16 vCPUs (AMD EPYC), summing to 3.7 min.", "UppASD, classical Heisenberg Monte Carlo temperature scan with the model's ground state (2 spins and 8 couplings per cell, supercells of some thousands of spins): 28 s on 16 vCPUs (AMD EPYC).", "Together these used 70 vCPU-minutes."]}}